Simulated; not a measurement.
{"formula": "RbLaTa2O7", "space_group": "P4/mmm", "property": "dielectric response", "method": {"name": "r²SCAN perturbation theory, at 0 K", "program": "dft", "known_error": "In our tests against measurements, in r²SCAN, electronic permittivities under 5, in transition metals' compounds, were typically 10% off (4 crystals), and static ones from 20 to 40 were 16% off (20, mostly measured at room temperature)."}, "notes": ["The indices and the reflectance, at normal incidence, hold well below the gap and above the vibrations, and the polarisability is by Clausius and Mossotti's relation. A single permittivity is a mean over directions, and the single index and the reflectance follow from the mean electronic permittivity. The principal indices are listed lowest first, and the birefringence is their spread.", "Tensors have x along a and y in the plane of a and b, and a Born tensor is that of the atom at its site's listed position, with a row for each direction of the field. An element's sites are numbered in the structure's order.", "The listed frequencies are harmonic, at Γ and transverse, with each degenerate set given once. Stability away from Γ wasn't calculated.", "The values leave out spin–orbit coupling.", "The remaining notes are on the crystal's structure and ground state.", "The gap in r²SCAN is typically 20 to 30% too narrow, by our tests."], "values": {"static_permittivity": 39.3, "electronic_permittivity": 3.84, "ionic_permittivity": 35.5, "refractive_index": 1.96, "principal_refractive_indices": [1.866, 2.006, 2.006], "birefringence": 0.14, "reflectance_below_the_gap": 0.105, "electronic_polarisability_Å3_per_formula_unit": 19.6, "static_permittivity_tensor": [[52.8, 0, 0], [0, 52.8, 0], [0, 0, 12.3]], "electronic_permittivity_tensor": [[4.02, 0, 0], [0, 4.02, 0], [0, 0, 3.48]], "born_charges_e": [{"site": "Rb", "mean": 1.41, "tensor": [[1.24, 0, 0], [0, 1.24, 0], [0, 0, 1.75]]}, {"site": "La", "mean": 3.96, "tensor": [[4.47, 0, 0], [0, 4.47, 0], [0, 0, 2.93]]}, {"site": "Ta", "mean": 5.93, "tensor": [[6.54, 0, 0], [0, 6.54, 0], [0, 0, 4.72]]}, {"site": "O1", "mean": -2.66, "tensor": [[-2.7, 0, 0], [0, -2.7, 0], [0, 0, -2.59]]}, {"site": "O2", "mean": -1.83, "tensor": [[-1.12, 0, 0], [0, -1.12, 0], [0, 0, -3.25]]}, {"site": "O3", "mean": -2.73, "tensor": [[-5.03, 0, 0], [0, -1.9, 0], [0, 0, -1.26]]}], "infrared_active_frequencies_cm-1": [38, 66, 67, 168, 187, 204, 257, 423, 512, 653, 861], "permittivity_that_each_adds": [1.0, 2.15, 19.3, 0.02, 1.03, 9.88, 0.4, 0.48, 0.14, 0.9, 0.14], "other_optical_frequencies_cm-1": [80, 112, 190, 222, 294, 320, 468, 644, 930], "highest_polar_longitudinal_frequency_cm-1": 923}, "structure": {"cell": {"a": 3.876, "c": 11.238}, "sites": [["Rb", "1a", 0, 0, 0], ["La", "1b", 0, 0, 0.5], ["Ta", "2h", 0.5, 0.5, 0.2961], ["O", "1d", 0.5, 0.5, 0.5], ["O", "2h", 0.5, 0.5, 0.1375], ["O", "4i", 0, 0.5, 0.3345]], "relaxed_in": "r²SCAN", "starting_structure": "a calculated one from the Materials Project"}, "ground_state": {"method": "r²SCAN", "program": "dft", "energy_above_hull_meV_per_atom": 14, "magnetic_order": "none"}, "notes_on_the_results": {"notes": ["Of the 35.5 that the ions add to the mean permittivity, 19.3 comes from the vibration at 67 cm⁻¹ (kinetic energy 70% La, 15% O and 14% Ta) and 9.88 from that at 204 cm⁻¹ (73% O and 26% Ta). The lowest vibration that adds 0.1 or more is at 38 cm⁻¹ (87% Rb), and adds 1.00. The polar vibrations' mean frequency, weighted by what each adds and taken over inverse squares, is 78 cm⁻¹.", "The lowest optical vibration's kinetic energy is 87% Rb, and the highest one's 92% O.", "The structure's symmetry forbids piezoelectricity."]}, "run_times": {"this_property": ["r²SCAN DFPT Γ-point phonons, permittivity and Born charges with their ground state (11 atoms, 100 k-points, further k-points of its own for the field's response): 32 s on 16 vCPUs (Intel Xeon)."]}}